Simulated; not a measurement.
{"formula": "Ba13Ca3", "space_group": "Amm2", "property": "electric field gradients and quadrupole couplings", "method": {"name": "r²SCAN", "program": "dft", "known_error": "In our tests on 74 crystals, none a known magnet or with a U, 83 quadrupole couplings lay typically 10% from the measured ones, but small ones can be far off, and in four salts with nearly degenerate d orbitals Fe's Mössbauer splittings were mostly 1.6 to 3 times too large."}, "notes": ["The gradients are for atoms at rest. Vzz is the tensor's principal value of largest size. A coupling is the size of eQVzz/h, for the isotope's tabulated quadrupole moment Q (Stone, IAEA, INDC(NDS)-0833, 2021). A site's number counts its element's sites in the structure's order.", "The gradients are those of the magnetic state, whose order, uneven filling of the orbitals or slight distortion can give a site a gradient or an asymmetry that the structure's symmetry forbids. Where it makes a site's atoms differ, the largest is given. An NQR line leaves out the hyperfine field of that order, which would split it."], "caution": "Some of these results are doubtful; see the notes after them.", "structure": {"cell": {"a": 8.997, "b": 14.295, "c": 15.455}, "sites": [["Ba", "2a", 0, 0, 0], ["Ba", "2a", 0, 0, 0.4819], ["Ba", "2b", 0.5, 0, 0.4824], ["Ba", "4c", 0.2521, 0, 0.7467], ["Ba", "4d", 0, 0.2411, 0.3173], ["Ba", "4e", 0.5, 0.2471, 0.3231], ["Ba", "8f", 0.2537, 0.2483, 1.0727], ["Ca", "2b", 0.5, 0, -0.0002], ["Ca", "4c", 0.2595, 0, 0.2335]], "relaxed_in": "r²SCAN", "starting_structure": "a calculated one from the Alexandria database"}, "values": {"sites": {"Ba1": {"Vzz_1e21_V_per_m2": 3.32, "asymmetry": 0.01, "Vzz_axis": "along b", "isotope": "137Ba", "quadrupole_coupling_size_MHz": 18.9, "highest_NQR_line_MHz": 9.48}, "Ba2": {"Vzz_1e21_V_per_m2": 3.2, "asymmetry": 0.37, "Vzz_axis": "along b", "isotope": "137Ba", "quadrupole_coupling_size_MHz": 18.3, "highest_NQR_line_MHz": 9.33}, "Ba3": {"Vzz_1e21_V_per_m2": 2.55, "asymmetry": 0.67, "Vzz_axis": "along b", "isotope": "137Ba", "quadrupole_coupling_size_MHz": 14.5, "highest_NQR_line_MHz": 7.81}, "Ba4": {"Vzz_1e21_V_per_m2": -2.7, "asymmetry": 0.53, "isotope": "137Ba", "quadrupole_coupling_size_MHz": 15.4, "highest_NQR_line_MHz": 8.05}, "Ba5": {"Vzz_1e21_V_per_m2": 3.0, "asymmetry": 0.2, "isotope": "137Ba", "quadrupole_coupling_size_MHz": 17.1, "highest_NQR_line_MHz": 8.63}, "Ba6": {"Vzz_1e21_V_per_m2": 3.2, "asymmetry": 0.27, "isotope": "137Ba", "quadrupole_coupling_size_MHz": 18.3, "highest_NQR_line_MHz": 9.24}, "Ba7": {"Vzz_1e21_V_per_m2": 1.94, "asymmetry": 0.11, "isotope": "137Ba", "quadrupole_coupling_size_MHz": 11.1, "highest_NQR_line_MHz": 5.56}, "Ca1": {"Vzz_1e21_V_per_m2": 0.79, "asymmetry": 0.38, "isotope": "43Ca", "quadrupole_coupling_size_MHz": 0.783, "highest_NQR_line_MHz": 0.165}, "Ca2": {"Vzz_1e21_V_per_m2": 0.47, "asymmetry": 0.14, "isotope": "43Ca", "quadrupole_coupling_size_MHz": 0.468, "highest_NQR_line_MHz": 0.1}}}, "ground_state": {"method": "r²SCAN", "program": "dft", "energy_above_hull_meV_per_atom": 0, "magnetic_order": "ferromagnetic", "kind_of_order_is_decided_in_this_method": false}, "notes_on_the_results": {"notes": ["At Ca1 and Ca2, a coarser mesh of k-points may change the gradient by up to a quarter, or by 0.04 × 10²¹ V/m² where it is small.", "The remaining notes are on the crystal's structure and ground state.", "The crystal's relaxation moved far from the starting structure.", "The magnetic order is undecided, since no order with opposed spins was tried. DFT often gives a metal weak moments that the real one lacks, so this one's may not be real."]}, "run_times": {"this_property": ["r²SCAN single point with electric field gradients, 2 runs (16 atoms, spin-polarised): 20 min (108 k-points) and 39 min (180 k-points) on 16 vCPUs (AMD EPYC)."]}}